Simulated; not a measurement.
{"formula": "PrCrGe3", "space_group": "P6_3/mmc", "property": "electric field gradients and quadrupole couplings", "method": {"name": "r²SCAN", "program": "our DFT code", "known_error": "In our tests on 74 crystals, none a known magnet or with a U, 83 quadrupole couplings lay typically 10% from the measured ones, but small ones can be far off, and in four salts with nearly degenerate d orbitals Fe's Mössbauer splittings were mostly 1.6 to 3 times too large."}, "notes": ["The gradients are for atoms at rest. Vzz is the tensor's principal value of largest size. A coupling is the size of eQVzz/h, for the isotope's tabulated quadrupole moment Q (Stone, IAEA, INDC(NDS)-0833, 2021).", "In our tests on five metals of lanthanides with 4f in the core, each relaxed in both codes, our DFT code's and VASP's gradients at atoms other than the lanthanide and Pt differed by up to a quarter, and small ones and their asymmetries by more.", "Any hyperfine field from the 4f moments of Pr is left out.", "The remaining notes are on the crystal's structure and ground state.", "Pr is calculated as trivalent, with its 4f electrons held in the core, so their moment and levels are left out. Its PAW file is pslibrary's, regenerated with an added f projector that was set by agreement with VASP.", "r²SCAN puts the magnetic metals Cr, Fe and Co too low in energy beside many of their compounds, so one that has been made can seem unstable, most of all where that element is among its competing phases.", "r²SCAN can give a metal moments that are too large, or that the real one lacks, and can choose the wrong order."], "caution": "Some of these results are doubtful; see the notes after them.", "structure": {"cell": {"a": 6.173, "c": 5.908}, "sites": [["Pr", "2c", "1/3", "2/3", 0.25], ["Cr", "2a", 0, 0, 0], ["Ge", "6h", 0.8045, 0.609, 0.25]], "relaxed_in": "r²SCAN", "starting_structure": "a measured one from the Crystallography Open Database"}, "values": {"sites": {"Pr": {"Vzz_1e21_V_per_m2": null}, "Cr": {"Vzz_1e21_V_per_m2": -1.52, "asymmetry": 0.0, "Vzz_axis": "along c", "isotope": "53Cr", "quadrupole_coupling_size_MHz": 5.52, "highest_NQR_line_MHz": 2.76}, "Ge": {"Vzz_1e21_V_per_m2": -2.06, "asymmetry": 0.05, "isotope": "73Ge", "quadrupole_coupling_size_MHz": 9.75, "highest_NQR_line_MHz": 1.62}}}, "ground_state": {"method": "r²SCAN", "program": "our DFT code", "energy_above_hull_meV_per_atom": 46, "magnetic_order_without_4f_moments": "antiferromagnetic"}, "notes_on_the_results": {"notes": ["In 10²¹ V/m², Vzz comes out as +3.57 (asymmetry 0.00) at Pr. That isn't given as a value, since the 4f electrons are frozen as a round shell, which leaves out their own gradient.", "By Löwdin's projections, Cr's d orbitals hold 5.16 electrons, and dxy + dx²−y² − (dxz + dyz)/2 − dz² is −0.03, with z along the axis of Vzz. These counts move charge from anions to cations, so they compare only between sites with like neighbours, and to about 0.03 electron. A positive imbalance makes Vzz more positive, but uneven p orbitals, which aren't counted, often outweigh it.", "At Ge, a coarser mesh of k-points may change the gradient by up to a quarter, or by 0.04 × 10²¹ V/m² where it is small.", "The gradients are those of the magnetic state, whose order, uneven filling of the orbitals or slight distortion can give a site a gradient or an asymmetry that the structure's symmetry forbids. Where it makes a site's atoms differ, the largest is given. Vzz runs from +2.76 to +3.57 at Pr and from −2.06 to −1.87 at Ge. An NQR line leaves out the hyperfine field of that order, which would split it."]}, "run_times": {"this_property": ["Our DFT code, r²SCAN single point with electric field gradients, 2 runs (20 atoms, spin-polarised): 34 s (320 k-points) and 92 s (726 k-points) on 16 vCPUs (AMD EPYC).", "Our DFT code, r²SCAN single point (20 atoms, 320 k-points, spin-polarised): 44 s on 16 vCPUs (AMD EPYC).", "Together these used 45 vCPU-minutes."]}}